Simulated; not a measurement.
{"formula": "CoZr3S6", "space_group": "R-3", "property": "magnetic ground state among collinear orders", "method": {"name": "r²SCAN", "program": "dft", "known_error": "On metals of V to Ni other than oxides and halides in our tests, it told rightly whether a magnet has a net moment or is an antiferromagnet in 82 of 96, made strong magnets' net moments 14% too large on average, and gave moments to 13 of 22 that have no magnetic order. Its competing phases and elements may have used any of our builds. Put on one zero, their energies agreed within 0.13 meV per atom in nine of ten, but about one magnetic run in fifty ended in another state."}, "notes": ["The moments are spins alone, and a site's is that within a sphere whose radius is about 0.4 of its atom's shortest bond.", "A label such as Zr2 counts that element's sites, in the structure's order.", "Moments that are too large can reverse the polarisation's sign, as they do in iron.", "In our tests r²SCAN made most magnetic metals' net moments too large, a few by over half. A weak moment can be several times too large, and even a large one may not be real.", "Without a U, r²SCAN can turn an insulating sulfide or selenide with moments into a metal, as r²SCAN did GaV₄S₈ in our tests, though most such metals had no gap in HSE06 either.", "r²SCAN puts the magnetic metals Cr, Fe and Co too low in energy beside many of their compounds, so this crystal's energy above the hull may be too high."], "caution": "Some of these results are doubtful; see the notes after them.", "structure": {"cell": {"a": 6.27, "c": 17.457}, "sites": [["Co", "3a", 0, 0, 0], ["Zr", "3b", 0, 0, 0.5], ["Zr", "6c", 0, 0, 0.1711], ["S", "18f", 0.0044, 0.3275, 0.0801]], "relaxed_in": "r²SCAN", "starting_structure": "a guess, made by putting other elements into a known structure and scaling its cell"}, "values": {"magnetic_order": "ferromagnetic", "kind_of_order_is_decided_in_this_method": false, "net_moment_μB_per_formula_unit": 1.74, "magnetisation_T": 0.1, "site_moments_μB": {"Co": 1.83, "Zr2": -0.04}, "spin_polarisation_at_fermi_level_percent": -14, "list_of_orders": [{"order": "parallel spins", "energy_meV_per_magnetic_atom": 0}, {"order": "spins opposed in 2/3 of the Co–Co pairs at 6.27 Å and 1/3 at 6.85 Å", "energy_meV_per_magnetic_atom": 3.8}, {"order": "spins opposed in 1/3 of the Co–Co pairs at 6.27 Å and 2/3 at 6.85 Å", "energy_meV_per_magnetic_atom": 6.7}, {"order": "spins opposed in none of the Co–Co pairs at 6.27 Å and all at 6.85 Å", "energy_meV_per_magnetic_atom": 11.4}]}, "ground_state": {"method": "r²SCAN", "program": "dft", "energy_above_hull_meV_per_atom": 23}, "notes_on_the_results": {"notes": ["By their coarse meshes of k-points, the list's energies can be several meV off.", "The polarisation is averaged over about 0.1 eV, and is negative since it favours the minority spin.", "The magnetic order is undecided, since the lowest states are too close to rank with confidence. One of them has opposed spins and no net moment, and the values are for another.", "This is the lowest state found from eight collinear starts. The list's distances and energies, per Co, are from rougher runs with fewer k-points, on the structure relaxed from parallel spins. With the full k-points, and relaxed only where that promised a gain, the best other state lies 0.6 meV per Co higher. The list leaves out further states, from +11.8 up."]}}